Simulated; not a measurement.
{"formula": "Ti3Rh12Sn", "space_group": "P4/mmm", "property": "relaxed structure and formation energy", "method": {"name": "r²SCAN", "program": "dft", "known_error": "On alloys and other crystals with few anions or none in our tests, it missed measured formation enthalpies by 0.05 eV per atom and volumes by 1.5% on average. Its competing phases and elements may have used any of our builds. Put on one zero, their energies agreed within 0.13 meV per atom in nine of ten, but about one magnetic run in fifty ended in another state."}, "notes": ["A learned potential took the relaxation's first steps, and DFT finished it. No distortion of lower symmetry was looked for, except any that an order of spins or orbitals brings, so the crystal may be unstable against one.", "The values with spin–orbit coupling rest on a further run, with no atom moved. All the others leave it out.", "The hull is built from a list of measured and predicted phases of these elements, in the same method. Most of those were relaxed by a learned potential and then loosely by DFT, which in a few left the potential's cell as it was.", "In our tests the cohesive energies of 22 transition metals missed by 0.4 eV per atom on average, and a compound carries its elements' errors in proportion.", "The states at the Fermi level are averaged over about 0.1 eV.", "A label such as Ti1 counts that element's sites, in the structure's order.", "The formation energy is relative to ω-Ti (lower in r²SCAN than its usual form), fcc Rh and grey Sn.", "Our list of phases has no other structure of this formula, so none was compared.", "r²SCAN puts grey tin, the reference for Sn, about 0.1 eV per atom too far below white tin, the metal (against the real difference in Mehl et al., arXiv:2010.07168). So a metal's formation energy can be about 0.1 eV too high for each Sn atom, as our fit to measured intermetallics also finds, with a wide scatter. That changes its energy above the hull only where elemental Sn is a competing phase."], "values": {"formation_energy_eV_per_atom": -0.576, "energy_above_hull_meV_per_atom": 2, "cohesive_energy_eV_per_atom": 5.74, "band_gap_eV": 0.0, "states_at_fermi_level_per_eV_per_atom": 0.84, "unenhanced_sommerfeld_coefficient_mJ_per_K2_per_mol_of_atoms": 1.99, "density_g_per_cm3": 10.91, "volume_Å3_per_atom": 14.24, "magnetic_order": "none", "formation_energy_with_spin_orbit_eV_per_atom": -0.573, "band_gap_with_spin_orbit_eV": 0.0, "states_at_fermi_level_with_spin_orbit_per_eV_per_atom": 0.85, "dimensions_of_bonding": 3, "is_polar": false, "nearest_neighbours_Å": {"Ti–Rh": 2.65, "Rh–Rh": 2.69, "Rh–Sn": 2.72}, "neighbours": {"Ti1 and Ti2": "12 Rh at 2.65 to 2.73 Å [cuboctahedron]", "Rh1, Rh3 and Rh4": "8 Rh at 2.69 to 2.72 Å and 4 Ti at 2.70 to 2.73 Å [cuboctahedron]", "Rh2": "4 Sn at 2.72 Å and 8 Rh at 2.80 Å [cuboctahedron]", "Rh5": "2 Ti at 2.65 Å, 8 Rh (2 at 2.69, 4 at 2.72 and 2 at 2.80 Å) and 2 Sn at 2.80 Å [cuboctahedron]", "Sn": "12 Rh (4 at 2.72 and 8 at 2.80 Å) [cuboctahedron]"}, "shortest_distances_of_other_pairs_Å": {"Ti–Ti": 3.83, "Sn–Sn": 3.85, "Ti–Sn": 3.86}, "lowest_mixture_of_other_formulas": [{"formula": "Ti2Rh9Sn", "space_group": "P4/mmm", "share_of_atoms": 0.75, "formation_energy_eV_per_atom": -0.547, "structure_is_by_analogy": true}, {"formula": "TiRh3", "space_group": "Pm-3m", "share_of_atoms": 0.25, "formation_energy_eV_per_atom": -0.671, "structure_is_from": "the Materials Project"}], "energy_above_that_mixture_meV_per_atom": 2}, "structure": {"cell": {"a": 3.848, "c": 15.391}, "sites": [["Ti", "1a", 0, 0, 0], ["Ti", "2g", 0, 0, 0.249], ["Rh", "1c", 0.5, 0.5, 0], ["Rh", "1d", 0.5, 0.5, 0.5], ["Rh", "2h", 0.5, 0.5, 0.2457], ["Rh", "4i", 0, 0.5, 0.1229], ["Rh", "4i", 0, 0.5, 0.3677], ["Sn", "1b", 0, 0, 0.5]], "relaxed_in": "r²SCAN", "before_relaxation": {"source": "a guess, made by putting other elements into another crystal's structure, and relaxing or resizing it with learned potentials", "space_group": "P4/mmm", "cell": {"a": 3.848, "c": 15.431}, "sites": [["Ti", "1a", 0, 0, 0], ["Ti", "2g", 0, 0, 0.2487], ["Rh", "1c", 0.5, 0.5, 0], ["Rh", "1d", 0.5, 0.5, 0.5], ["Rh", "2h", 0.5, 0.5, 0.2465], ["Rh", "4i", 0, 0.5, 0.123], ["Rh", "4i", 0, 0.5, 0.3679], ["Sn", "1b", 0, 0, 0.5]]}}, "notes_on_the_results": {"notes": ["The relaxed crystal is itself among the listed phases, one built by analogy with a form of Ti₃Ni₁₂Sn.", "No lower state came from starting with parallel or opposed spins."]}, "run_times": {"relaxation_and_ground_state": ["The learned potential PET-MAD, first guess at the structure, which DFT may not use (16 atoms): 9 s on 4 vCPUs (Intel Xeon).", "r²SCAN single point, 3 runs (16 atoms): from 23 s (36 k-points, spin-polarised) to 35 s (200 k-points, light settings) on 4 vCPUs (Intel Xeon), summing to 89 s.", "r²SCAN single point, 19 runs: from 5 s (16 atoms, 243 k-points, spin-polarised, light settings) to 89 s (32 atoms, 100 k-points, spin-polarised, light settings) on 16 vCPUs, summing to 5.8 min.", "r²SCAN relaxation (16 atoms, 196 k-points, 5 steps): 9 s on 16 vCPUs (Intel Xeon).", "r²SCAN single point with band energies (16 atoms, 196 k-points, bands at 111 k-points): 18 s on 16 vCPUs (Intel Xeon).", "r²SCAN single point with density of states (16 atoms, 98 k-points, 784-point k-mesh for the density of states): 18 s on 16 vCPUs (Intel Xeon).", "r²SCAN+SOC single point with density of states (16 atoms, 98 k-points, 784-point k-mesh for the density of states): 63 s on 16 vCPUs (Intel Xeon).", "Together these used 2.1 vCPU-hours."]}}